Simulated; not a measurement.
{"formula": "Ba2TaVO6", "space_group": "I4/mmm", "property": "effective masses", "method": {"name": "r²SCAN+U without spin–orbit coupling or phonons, as the bare bands' conductivity masses, averaged over each edge's carriers at 300 K", "program": "The DFT code and BoltzTraP2 26.3.1"}, "notes": ["A carrier's mass is the harmonic mean over directions.", "The distance to the next band is the least at one k-point, among the states within 0.1 eV of the edge.", "The moments are held in their order, which a real crystal may have lost at 300 K. Another order, even of nearly the same energy, can halve or double a heavy mass.", "Values are capped at 50 mₑ. A heavier mass is only rough, and the interpolation's noise can make it far too light.", "These masses can depend strongly on the U, and with the same U two codes differed by a quarter in one of our tests. Real carriers in such a crystal may hop as small polarons, which are left out.", "The remaining notes are on the crystal's structure and ground state.", "In our tests on oxides, the gap in r²SCAN with a U missed measured ones by 0.5 eV on average, and was about as often too wide as too narrow.", "r²SCAN+U can choose the wrong magnetic order, or give one to a crystal that really has none.", "With a U, an order of the d orbitals can distort a crystal far more than it really does."], "caution": "Some of these results are doubtful; see the notes after them.", "values": {"electron_mass_mₑ": 0.72, "electron_masses_by_direction_mₑ": {"in the ab plane": 0.48, "along c": "over 50"}, "electron_density_of_states_mass_mₑ": 1.7, "effective_density_of_conduction_states_at_300_K_per_cm3": 5.6e+19, "distance_to_the_next_conduction_band_of_its_spin_eV": 0.83, "hole_mass_mₑ": 7.5, "hole_masses_by_direction_mₑ": {"in the ab plane": 7.4, "along c": 7.7}, "hole_density_of_states_mass_mₑ": 14, "effective_density_of_valence_states_at_300_K_per_cm3": 1.2e+21, "distance_to_the_next_valence_band_of_its_spin_eV": 0.0}, "structure": {"cell": {"a": 5.687, "c": 8.227}, "sites": [["Ba", "4d", 0, 0.5, 0.25], ["Ta", "2a", 0, 0, 0], ["V", "2b", 0, 0, 0.5], ["O", "4e", 0, 0, 0.2422], ["O", "8h", 0.2492, 0.2492, 0]], "relaxed_in": "r²SCAN+U (U = 1 eV on V)", "starting_structure": "a calculated one from the Alexandria database"}, "ground_state": {"method": "r²SCAN+U", "program": "dft", "energy_above_hull_meV_per_atom": 0, "magnetic_order": "antiferromagnetic"}, "notes_on_the_results": {"notes": ["Electrons: 0.48 mₑ in the ab plane and 1400 along c, with a harmonic mean of 0.72. Their density-of-states mass, with all bands and valleys, is 1.71 mₑ. At the edge's own wavevector, the next band of its spin lies 0.85 eV higher. Among the states within 0.1 eV of the edge, that vertical distance falls to about 0.83 eV.", "The gap of these bands, 0.75 eV, is well under HSE06's, 2.03, but HSE06 can overstate the gaps of such compounds, so either may be the nearer.", "The magnetic cell is twice as large as the crystal's primitive cell. That folds the bands, so the next band can be the same one, brought from another wavevector.", "The remaining notes are on the crystal's structure and ground state.", "The crystal's relaxation began in space group Fm-3m with 10 atoms in the primitive cell, and didn't keep that symmetry.", "The lowest calculated mixture of competing phases rests on the fitted energy of V, with which that metal's compounds are usually off by 0.1 eV for each of its atoms, and seldom by over 0.3. Alloys and other metal-rich compounds of V are left out in r²SCAN+U, and one of them might lower the mixture.", "Against the structure on which the magnetic orders were first compared, the lowest one's relaxation strains the crystal by up to 1.6%."], "on_the_method": {"known_error": "We have no test on magnets or on bands as narrow as its holes', whose masses depend strongly on the functional and the U, and whose real carriers often hop as small polarons."}}, "run_times": {"this_property": ["r²SCAN+U single point with band energies, 6 runs (20 atoms, 216 k-points, spin-polarised): from 21 s (bands at 30 k-points) to 80 s (bands at 320 k-points) on 16 vCPUs (AMD EPYC), summing to 4.2 min.", "BoltzTraP2, band interpolation and Boltzmann transport (20 atoms, 6 bands, 497 irreducible k-points): 11 s on 4 vCPUs (AMD EPYC).", "Together these used 68 vCPU-minutes."]}}